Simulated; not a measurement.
{"material": "amorphous Zr₀.₉P₀.₁O₂.₀₅ on Ge", "family": "amorphous insulators on silicon, germanium and other cubic channels", "design": {"channel": "Ge", "host": "Zr", "guest": "P", "share": 0.1, "nitrogen": 0}, "what": "one periodic stack of amorphous Zr₀.₉P₀.₁O₂.₀₅ and Ge(001), with two interfaces", "formula": "Zr36Ge88O98P4", "method": "A stack is periodic, with two abrupt interfaces on Ge(001), and has no native oxide, interlayer, hydrogen or fixed charge. The insulator has just enough extra anions to take the electrons of the faces' cut bonds. The insulator was melted and quenched between the faces by the learned potential PET-MAD, with every mass set to 25 u, under restraints that keep the channel whole, its back bonds free of anions, the anions apart and the film unpolarised. Then r²SCAN relaxed it for up to about eight steps at one k-point, with the channel's inner planes held, and lined up the two sides by the potentials at their atoms. The insulator's edges are medians over 6 cells of the glass alone, which PET-MAD quenched and r²SCAN relaxed. They are from PBE0 with 1/ε∞ of exact exchange, in one snapshot of PET-MAD's zero-point and 300 K vibrations. The channel's edges are HSE06's at r²SCAN's lattice, with the valence edge raised as spin–orbit coupling raises r²SCAN's. The code is our DFT code, but for the channel's lattice and spin–orbit shift and the glass's ε∞, which are VASP's.", "check_against_measurements": {"summary": "This method failed its check, against internal photoemission from one group on 12 channels and photoemission from seven groups on silicon. Between channels, a change in the insulator's conduction edge over the channel's valence edge was 0.68 eV off (root mean square), where 0.5 was allowed and predicting no change gives 0.70. A change of insulator was 0.69 eV off for electrons, against 0.64, and 0.87 for holes, against 0.92. Without silica, both were about twice as far off as predicting no change. Against internal photoemission, the conduction edges of insulators other than silica lay 0.5 eV too low on silicon, on average, and 0.5 eV too high on germanium. Barriers for holes were 0.7 eV too high on average, and Al₂O₃'s and HfO₂'s on silicon 0.9 to 2.3 eV too high. Nine of the alloy channels weren't compared, SiGe among them. The channel's gap, which the barrier for electrons subtracts, is unchecked, as are the density, the permittivity and the bonds.", "properties": {}}, "caveats": ["The potential feels no long-range field, and it sets where the ions near the interface end up, and so the interface's dipole. Melting eight pairs again in r²SCAN moved their mean barriers by up to 0.7 eV, and the standard errors leave that out.", "A stack has a gap if r²SCAN gives it over 0.3 eV at its one k-point. The others are averaged in, and the mean is unsound if they are the majority.", "By our own rule, a cell is partly crystallised if its cations' strongest Bragg peak is over half a perfect crystal's. Glassy ones have 0.15 to 0.4 of it, and some lie between.", "The hybrid's gaps of these glasses can miss those of real films by about 2 eV either way. Silica's is 9.9 eV against a measured 8.9 (Afanas'ev and Stesmans, 2000)."], "this_stack": {"electron_barrier_ev": 1.989, "hole_barrier_ev": 3.189, "r2scan_gap_at_one_k_point_ev": 0.785}, "mean_of_all_stacks": {"electron_barrier_ev": 2.215, "hole_barrier_ev": 2.963, "percent_with_a_gap": 100.0}, "partly_crystallised": false, "strongest_bragg_peak_of_the_cations": 0.438, "mean_atom_of_the_channel_faces": {"bonds_to_insulator_anions": 2.062, "bonds_to_insulator_cations": 0.0, "bonds_along_the_face": 0.0, "share_with_under_four_bonds": 0.0}, "largest_force_left_ev_angstrom": 0.08, "quench_ps": 13.8, "structure_from_learned_potential": {"lattice_angstrom": [[11.361, 0.0, 0.0], [0.0, 11.361, 0.0], [0.0, 0.0, 31.45]], "sites_fractional": [["Ge", 0.9721, 0.9796, 0.4553], ["Ge", 0.2652, 0.2783, 0.4494], ["Ge", 0.0112, 0.516, 0.4582], ["Ge", 0.1898, 0.7382, 0.4636], ["Ge", 0.5163, 0.0197, 0.4433], ["Ge", 0.7307, 0.2171, 0.455], ["Ge", 0.4655, 0.4859, 0.4433], ["Ge", 0.7459, 0.7784, 0.461], ["Ge", 0.1134, 0.3782, 0.4077], ["Ge", 0.3682, 0.1322, 0.405], ["Ge", 0.1167, 0.8756, 0.4088], ["Ge", 0.3486, 0.6348, 0.4056], ["Ge", 0.6254, 0.3721, 0.4101], ["Ge", 0.8701, 0.1198, 0.407], ["Ge", 0.623, 0.8697, 0.4041], ["Ge", 0.8653, 0.6308, 0.415], ["Ge", 0.9967, 0.2465, 0.363], ["Ge", 0.2474, 0.9979, 0.3628], ["Ge", 0.9932, 0.7465, 0.364], ["Ge", 0.2432, 0.4974, 0.3607], ["Ge", 0.5029, 0.251, 0.3615], ["Ge", 0.7489, 0.9963, 0.3606], ["Ge", 0.4936, 0.7424, 0.3618], ["Ge", 0.7512, 0.5006, 0.3654], ["Ge", 0.125, 0.125, 0.3161], ["Ge", 0.375, 0.375, 0.3161], ["Ge", 0.125, 0.625, 0.3161], ["Ge", 0.375, 0.875, 0.3161], ["Ge", 0.625, 0.125, 0.3161], ["Ge", 0.875, 0.375, 0.3161], ["Ge", 0.625, 0.625, 0.3161], ["Ge", 0.875, 0.875, 0.3161], ["Ge", 0.0, 0.0, 0.2709], ["Ge", 0.25, 0.25, 0.2709], ["Ge", 0.0, 0.5, 0.2709], ["Ge", 0.25, 0.75, 0.2709], ["Ge", 0.5, 0.0, 0.2709], ["Ge", 0.75, 0.25, 0.2709], ["Ge", 0.5, 0.5, 0.2709], ["Ge", 0.75, 0.75, 0.2709], ["Ge", 0.125, 0.375, 0.2258], ["Ge", 0.375, 0.125, 0.2258], ["Ge", 0.125, 0.875, 0.2258], ["Ge", 0.375, 0.625, 0.2258], ["Ge", 0.625, 0.375, 0.2258], ["Ge", 0.875, 0.125, 0.2258], ["Ge", 0.625, 0.875, 0.2258], ["Ge", 0.875, 0.625, 0.2258], ["Ge", 0.0, 0.25, 0.1806], ["Ge", 0.25, 0.0, 0.1806], ["Ge", 0.0, 0.75, 0.1806], ["Ge", 0.25, 0.5, 0.1806], ["Ge", 0.5, 0.25, 0.1806], ["Ge", 0.75, 0.0, 0.1806], ["Ge", 0.5, 0.75, 0.1806], ["Ge", 0.75, 0.5, 0.1806], ["Ge", 0.125, 0.125, 0.1355], ["Ge", 0.375, 0.375, 0.1355], ["Ge", 0.125, 0.625, 0.1355], ["Ge", 0.375, 0.875, 0.1355], ["Ge", 0.625, 0.125, 0.1355], ["Ge", 0.875, 0.375, 0.1355], ["Ge", 0.625, 0.625, 0.1355], ["Ge", 0.875, 0.875, 0.1355], ["Ge", 0.001, 0.0022, 0.0877], ["Ge", 0.2547, 0.2462, 0.0883], ["Ge", 0.012, 0.4938, 0.0913], ["Ge", 0.2609, 0.7413, 0.0914], ["Ge", 0.5061, 0.9941, 0.0898], ["Ge", 0.7544, 0.25, 0.0882], ["Ge", 0.5033, 0.4993, 0.0872], ["Ge", 0.7509, 0.7534, 0.0893], ["Ge", 0.1413, 0.379, 0.0424], ["Ge", 0.3857, 0.1205, 0.0452], ["Ge", 0.1485, 0.8799, 0.0505], ["Ge", 0.3856, 0.6284, 0.0404], ["Ge", 0.638, 0.3824, 0.0417], ["Ge", 0.8812, 0.1318, 0.0391], ["Ge", 0.6345, 0.88, 0.0408], ["Ge", 0.8956, 0.6346, 0.0519], ["Ge", 0.9946, 0.2835, 0.9967], ["Ge", 0.285, 0.9722, 0.0005], ["Ge", 0.0421, 0.7424, 0.0074], ["Ge", 0.2447, 0.5224, 0.9931], ["Ge", 0.5227, 0.2342, 0.0023], ["Ge", 0.7328, 0.0301, 0.9931], ["Ge", 0.5014, 0.7669, 0.9939], ["Ge", 0.7959, 0.5019, 0.0046], ["O", 0.6245, 0.1359, 0.9769], ["O", 0.1152, 0.6147, 0.9832], ["O", 0.7335, 0.9108, 0.7461], ["O", 0.6532, 0.5575, 0.8488], ["O", 0.552, 0.1962, 0.6378], ["O", 0.1511, 0.5873, 0.4674], ["O", 0.9356, 0.3926, 0.7846], ["Zr", 0.7223, 0.8035, 0.576], ["O", 0.7916, 0.1458, 0.7746], ["O", 0.9565, 0.3259, 0.6449], ["O", 0.3898, 0.8704, 0.9791], ["Zr", 0.2419, 0.5888, 0.8777], ["P", 0.3743, 0.8853, 0.5153], ["O", 0.6154, 0.6921, 0.7735], ["O", 0.616, 0.9218, 0.5977], ["O", 0.0221, 0.2058, 0.5679], ["Zr", 0.1238, 0.8605, 0.7382], ["O", 0.8065, 0.2075, 0.5043], ["O", 0.421, 0.5391, 0.8751], ["Zr", 0.2872, 0.3476, 0.8075], ["O", 0.3444, 0.5696, 0.5568], ["Zr", 0.3667, 0.8412, 0.8356], ["Zr", 0.0147, 0.8435, 0.5559], ["O", 0.8058, 0.444, 0.5973], ["O", 0.6109, 0.5943, 0.7033], ["O", 0.8038, 0.3892, 0.6945], ["Zr", 0.1559, 0.1946, 0.7296], ["O", 0.5318, 0.5624, 0.4857], ["Zr", 0.0863, 0.3283, 0.8921], ["Zr", 0.5699, 0.0208, 0.648], ["O", 0.5066, 0.9973, 0.7075], ["O", 0.0117, 0.0236, 0.5097], ["O", 0.5246, 0.2578, 0.8737], ["O", 0.1621, 0.8433, 0.6661], ["O", 0.753, 0.9618, 0.6682], ["O", 0.3383, 0.7726, 0.4879], ["Zr", 0.2243, 0.0209, 0.6419], ["Zr", 0.4939, 0.59, 0.8194], ["P", 0.9374, 0.359, 0.6922], ["Zr", 0.2699, 0.5472, 0.6132], ["Zr", 0.1506, 0.8747, 0.9101], ["O", 0.9335, 0.6078, 0.8083], ["O", 0.9318, 0.3511, 0.8625], ["O", 0.0852, 0.1923, 0.8471], ["O", 0.1004, 0.7867, 0.507], ["P", 0.6862, 0.611, 0.7426], ["O", 0.2556, 0.9666, 0.8652], ["Zr", 0.9582, 0.7711, 0.8326], ["Zr", 0.1235, 0.2927, 0.6148], ["O", 0.2401, 0.1662, 0.5924], ["Zr", 0.1428, 0.0344, 0.8214], ["O", 0.8294, 0.1333, 0.8595], ["O", 0.5559, 0.1824, 0.7798], ["O", 0.4277, 0.438, 0.7944], ["O", 0.8667, 0.8747, 0.4742], ["O", 0.5676, 0.7181, 0.9471], ["Zr", 0.9242, 0.2262, 0.8126], ["Zr", 0.6663, 0.6006, 0.9135], ["P", 0.1047, 0.732, 0.6459], ["O", 0.8634, 0.7621, 0.8906], ["O", 0.2249, 0.0161, 0.7128], ["O", 0.0169, 0.9509, 0.8735], ["O", 0.5835, 0.4188, 0.6324], ["O", 0.1758, 0.3605, 0.7555], ["O", 0.4213, 0.8275, 0.555], ["Zr", 0.1618, 0.1025, 0.5403], ["O", 0.388, 0.0005, 0.6341], ["Zr", 0.6429, 0.8735, 0.802], ["O", 0.8948, 0.7017, 0.5663], ["O", 0.9732, 0.7328, 0.6565], ["O", 0.2889, 0.7597, 0.8949], ["Zr", 0.8256, 0.0521, 0.7223], ["O", 0.1944, 0.9878, 0.9557], ["Zr", 0.0643, 0.5183, 0.7683], ["O", 0.7061, 0.4943, 0.7662], ["O", 0.2895, 0.3803, 0.6356], ["Zr", 0.5878, 0.5931, 0.6385], ["Zr", 0.674, 0.2927, 0.7479], ["Zr", 0.7281, 0.3108, 0.6362], ["O", 0.7313, 0.3184, 0.8165], ["O", 0.1215, 0.7292, 0.5969], ["O", 0.301, 0.5039, 0.9412], ["O", 0.1055, 0.6893, 0.7489], ["O", 0.0409, 0.1134, 0.7723], ["O", 0.3482, 0.2075, 0.7095], ["Zr", 0.9355, 0.5264, 0.5701], ["Zr", 0.3955, 0.0513, 0.7502], ["O", 0.532, 0.7711, 0.8428], ["O", 0.1127, 0.9683, 0.5888], ["O", 0.271, 0.1617, 0.7891], ["O", 0.2734, 0.9698, 0.5195], ["O", 0.6512, 0.997, 0.8537], ["O", 0.795, 0.6113, 0.9632], ["Zr", 0.8179, 0.4753, 0.8311], ["O", 0.8119, 0.8688, 0.8249], ["O", 0.7852, 0.9814, 0.9438], ["O", 0.4256, 0.2912, 0.9645], ["O", 0.7284, 0.7283, 0.6394], ["O", 0.7731, 0.1783, 0.5993], ["O", 0.8542, 0.9366, 0.5657], ["O", 0.2063, 0.2122, 0.4949], ["O", 0.96, 0.9212, 0.7127], ["O", 0.3754, 0.3756, 0.4683], ["O", 0.0874, 0.5057, 0.9044], ["Zr", 0.4404, 0.3039, 0.668], ["O", 0.0593, 0.2501, 0.9473], ["O", 0.4179, 0.6082, 0.6406], ["O", 0.0826, 0.7112, 0.8759], ["O", 0.0121, 0.4635, 0.7056], ["O", 0.0981, 0.4658, 0.5923], ["O", 0.7235, 0.1847, 0.6956], ["O", 0.1377, 0.1782, 0.6644], ["O", 0.966, 0.2457, 0.7173], ["Zr", 0.8246, 0.8073, 0.687], ["O", 0.3299, 0.6783, 0.8175], ["Zr", 0.8217, 0.9688, 0.8822], ["Zr", 0.8687, 0.1189, 0.5531], ["Zr", 0.6376, 0.173, 0.838], ["O", 0.5913, 0.4591, 0.9318], ["O", 0.2651, 0.9189, 0.7818], ["O", 0.602, 0.651, 0.5771], ["Zr", 0.476, 0.6563, 0.5337], ["O", 0.8366, 0.5355, 0.8914], ["O", 0.0176, 0.7954, 0.9545], ["O", 0.1754, 0.4958, 0.8205], ["O", 0.8018, 0.672, 0.7307], ["O", 0.1702, 0.6238, 0.6617], ["O", 0.5446, 0.3539, 0.7135], ["O", 0.8972, 0.4004, 0.9805], ["O", 0.9524, 0.4848, 0.5093], ["O", 0.2712, 0.3452, 0.8741], ["O", 0.6167, 0.1161, 0.4681], ["Zr", 0.4419, 0.379, 0.9103], ["O", 0.6761, 0.7694, 0.5112], ["Zr", 0.9595, 0.6325, 0.9213], ["O", 0.4763, 0.9468, 0.4924], ["O", 0.0489, 0.8889, 0.7962], ["O", 0.4805, 0.9521, 0.7966]]}, "structure_after_r2scan": {"lattice_angstrom": [[11.361, 0.0, 0.0], [0.0, 11.361, 0.0], [0.0, 0.0, 31.45]], "sites_fractional": [["Ge", 0.9691, 0.9831, 0.4534], ["Ge", 0.2618, 0.2798, 0.4489], ["Ge", 0.0055, 0.5186, 0.4561], ["Ge", 0.1874, 0.7392, 0.4611], ["Ge", 0.513, 0.0228, 0.4426], ["Ge", 0.7259, 0.221, 0.453], ["Ge", 0.4604, 0.4874, 0.4435], ["Ge", 0.7466, 0.7825, 0.4585], ["Ge", 0.111, 0.3794, 0.4075], ["Ge", 0.3649, 0.1338, 0.4052], ["Ge", 0.1149, 0.879, 0.4087], ["Ge", 0.3459, 0.6352, 0.4055], ["Ge", 0.6216, 0.3777, 0.4103], ["Ge", 0.8664, 0.1236, 0.4063], ["Ge", 0.6192, 0.8731, 0.404], ["Ge", 0.862, 0.6327, 0.4139], ["Ge", 0.9971, 0.2467, 0.3619], ["Ge", 0.2471, 0.9981, 0.3621], ["Ge", 0.9928, 0.7481, 0.3635], ["Ge", 0.2428, 0.4971, 0.3601], ["Ge", 0.5023, 0.2513, 0.3616], ["Ge", 0.7479, 0.9963, 0.36], ["Ge", 0.492, 0.7415, 0.3613], ["Ge", 0.75, 0.5005, 0.3641], ["Ge", 0.125, 0.125, 0.3161], ["Ge", 0.375, 0.375, 0.3161], ["Ge", 0.125, 0.625, 0.3161], ["Ge", 0.375, 0.875, 0.3161], ["Ge", 0.625, 0.125, 0.3161], ["Ge", 0.875, 0.375, 0.3161], ["Ge", 0.625, 0.625, 0.3161], ["Ge", 0.875, 0.875, 0.3161], ["Ge", 0.0, 0.0, 0.2709], ["Ge", 0.25, 0.25, 0.2709], ["Ge", 0.0, 0.5, 0.2709], ["Ge", 0.25, 0.75, 0.2709], ["Ge", 0.5, 0.0, 0.2709], ["Ge", 0.75, 0.25, 0.2709], ["Ge", 0.5, 0.5, 0.2709], ["Ge", 0.75, 0.75, 0.2709], ["Ge", 0.125, 0.375, 0.2258], ["Ge", 0.375, 0.125, 0.2258], ["Ge", 0.125, 0.875, 0.2258], ["Ge", 0.375, 0.625, 0.2258], ["Ge", 0.625, 0.375, 0.2258], ["Ge", 0.875, 0.125, 0.2258], ["Ge", 0.625, 0.875, 0.2258], ["Ge", 0.875, 0.625, 0.2258], ["Ge", 0.0, 0.25, 0.1806], ["Ge", 0.25, 0.0, 0.1806], ["Ge", 0.0, 0.75, 0.1806], ["Ge", 0.25, 0.5, 0.1806], ["Ge", 0.5, 0.25, 0.1806], ["Ge", 0.75, 0.0, 0.1806], ["Ge", 0.5, 0.75, 0.1806], ["Ge", 0.75, 0.5, 0.1806], ["Ge", 0.125, 0.125, 0.1355], ["Ge", 0.375, 0.375, 0.1355], ["Ge", 0.125, 0.625, 0.1355], ["Ge", 0.375, 0.875, 0.1355], ["Ge", 0.625, 0.125, 0.1355], ["Ge", 0.875, 0.375, 0.1355], ["Ge", 0.625, 0.625, 0.1355], ["Ge", 0.875, 0.875, 0.1355], ["Ge", 0.997, 0.0047, 0.0884], ["Ge", 0.2507, 0.2482, 0.089], ["Ge", 0.0088, 0.4964, 0.0913], ["Ge", 0.2575, 0.7435, 0.0915], ["Ge", 0.5026, 0.9956, 0.0898], ["Ge", 0.7511, 0.2517, 0.0881], ["Ge", 0.5002, 0.5011, 0.088], ["Ge", 0.7483, 0.7553, 0.0899], ["Ge", 0.1337, 0.3774, 0.0421], ["Ge", 0.3769, 0.1202, 0.0454], ["Ge", 0.1394, 0.8796, 0.0507], ["Ge", 0.3794, 0.6273, 0.0407], ["Ge", 0.6287, 0.3817, 0.0417], ["Ge", 0.8745, 0.1308, 0.0386], ["Ge", 0.6288, 0.8791, 0.0407], ["Ge", 0.8879, 0.6339, 0.0513], ["Ge", 0.984, 0.2846, 0.9973], ["Ge", 0.2748, 0.9716, 0.0009], ["Ge", 0.0346, 0.7403, 0.0083], ["Ge", 0.2356, 0.5219, 0.9948], ["Ge", 0.5117, 0.2342, 0.0026], ["Ge", 0.7222, 0.0317, 0.9937], ["Ge", 0.4903, 0.7691, 0.9954], ["Ge", 0.7856, 0.5006, 0.0055], ["O", 0.6139, 0.1366, 0.9777], ["O", 0.1115, 0.6171, 0.9852], ["O", 0.7081, 0.9152, 0.7457], ["O", 0.6262, 0.5597, 0.8482], ["O", 0.5333, 0.1973, 0.6357], ["O", 0.1454, 0.5886, 0.4654], ["O", 0.9098, 0.398, 0.7838], ["Zr", 0.7099, 0.806, 0.5732], ["O", 0.7687, 0.1526, 0.7729], ["O", 0.9428, 0.3383, 0.6432], ["O", 0.3828, 0.8748, 0.9798], ["Zr", 0.2185, 0.5945, 0.8779], ["P", 0.3685, 0.892, 0.5137], ["O", 0.5868, 0.6937, 0.7715], ["O", 0.6044, 0.9262, 0.5957], ["O", 0.0104, 0.2066, 0.5667], ["Zr", 0.1001, 0.8676, 0.7379], ["O", 0.801, 0.2116, 0.5026], ["O", 0.3951, 0.541, 0.8746], ["Zr", 0.2608, 0.3524, 0.807], ["O", 0.313, 0.5738, 0.5539], ["Zr", 0.3402, 0.8475, 0.8346], ["Zr", 0.0057, 0.8434, 0.5529], ["O", 0.7842, 0.4465, 0.5947], ["O", 0.5851, 0.598, 0.7006], ["O", 0.7822, 0.3936, 0.6909], ["Zr", 0.1316, 0.2, 0.7283], ["O", 0.5162, 0.5663, 0.4876], ["Zr", 0.061, 0.3358, 0.8918], ["Zr", 0.5487, 0.0215, 0.6459], ["O", 0.4841, 0.0029, 0.7063], ["O", 0.0051, 0.0264, 0.5082], ["O", 0.4957, 0.261, 0.8709], ["O", 0.1412, 0.8481, 0.6663], ["O", 0.7297, 0.9623, 0.6678], ["O", 0.3361, 0.778, 0.4863], ["Zr", 0.2055, 0.0245, 0.6409], ["Zr", 0.467, 0.5941, 0.8193], ["P", 0.9168, 0.3684, 0.6902], ["Zr", 0.2465, 0.5548, 0.6117], ["Zr", 0.1274, 0.8802, 0.9101], ["O", 0.9068, 0.6137, 0.8072], ["O", 0.9048, 0.3581, 0.8621], ["O", 0.0604, 0.2004, 0.8459], ["O", 0.1011, 0.7874, 0.5065], ["P", 0.6585, 0.6144, 0.7403], ["O", 0.2305, 0.9717, 0.8644], ["Zr", 0.9361, 0.7767, 0.831], ["Zr", 0.1069, 0.2963, 0.6132], ["O", 0.2268, 0.1689, 0.5923], ["Zr", 0.1164, 0.0413, 0.8213], ["O", 0.8045, 0.1364, 0.8576], ["O", 0.5323, 0.1868, 0.7777], ["O", 0.3988, 0.4451, 0.7931], ["O", 0.8709, 0.8727, 0.4728], ["O", 0.5493, 0.7174, 0.9476], ["Zr", 0.8983, 0.2321, 0.8122], ["Zr", 0.6426, 0.598, 0.914], ["P", 0.0862, 0.7357, 0.6461], ["O", 0.8465, 0.7749, 0.8913], ["O", 0.2036, 0.0218, 0.712], ["O", 0.9939, 0.9582, 0.8725], ["O", 0.5617, 0.4211, 0.6296], ["O", 0.1509, 0.366, 0.7545], ["O", 0.4077, 0.8346, 0.5546], ["Zr", 0.154, 0.105, 0.5389], ["O", 0.3694, 0.0006, 0.6332], ["Zr", 0.6169, 0.8758, 0.8009], ["O", 0.8847, 0.7028, 0.5644], ["O", 0.9543, 0.7367, 0.6553], ["O", 0.264, 0.7641, 0.8954], ["Zr", 0.8003, 0.0538, 0.7216], ["O", 0.1834, 0.9854, 0.9558], ["Zr", 0.0379, 0.5238, 0.7682], ["O", 0.6804, 0.4975, 0.7639], ["O", 0.2692, 0.3866, 0.6336], ["Zr", 0.5696, 0.5958, 0.6351], ["Zr", 0.6521, 0.2975, 0.7458], ["Zr", 0.7069, 0.3129, 0.6334], ["O", 0.7055, 0.3228, 0.8151], ["O", 0.109, 0.7314, 0.5974], ["O", 0.282, 0.4998, 0.9418], ["O", 0.0786, 0.6971, 0.7497], ["O", 0.0171, 0.1194, 0.771], ["O", 0.3253, 0.2132, 0.7072], ["Zr", 0.9173, 0.5262, 0.5673], ["Zr", 0.3742, 0.0584, 0.7489], ["O", 0.5048, 0.7744, 0.8411], ["O", 0.1036, 0.9687, 0.5867], ["O", 0.2469, 0.1679, 0.7879], ["O", 0.2677, 0.9774, 0.5153], ["O", 0.6276, 0.0002, 0.852], ["O", 0.7753, 0.6054, 0.9627], ["Zr", 0.7916, 0.4808, 0.8297], ["O", 0.784, 0.8646, 0.8245], ["O", 0.7695, 0.9856, 0.9432], ["O", 0.4132, 0.285, 0.9638], ["O", 0.711, 0.73, 0.6373], ["O", 0.7609, 0.1823, 0.5973], ["O", 0.845, 0.9383, 0.5643], ["O", 0.2003, 0.2171, 0.4949], ["O", 0.9357, 0.9253, 0.7115], ["O", 0.3732, 0.3749, 0.4682], ["O", 0.0633, 0.5132, 0.9053], ["Zr", 0.4192, 0.3061, 0.665], ["O", 0.0433, 0.2543, 0.9465], ["O", 0.3994, 0.6149, 0.6359], ["O", 0.0591, 0.7169, 0.8744], ["O", 0.985, 0.4753, 0.7055], ["O", 0.0791, 0.4693, 0.5903], ["O", 0.7029, 0.1882, 0.694], ["O", 0.1157, 0.1808, 0.6628], ["O", 0.9466, 0.256, 0.7154], ["Zr", 0.8036, 0.8086, 0.6854], ["O", 0.302, 0.6828, 0.8181], ["Zr", 0.797, 0.9707, 0.8814], ["Zr", 0.8575, 0.1202, 0.5514], ["Zr", 0.6118, 0.177, 0.8362], ["O", 0.5668, 0.4568, 0.931], ["O", 0.2387, 0.9235, 0.7816], ["O", 0.5833, 0.6591, 0.5744], ["Zr", 0.4489, 0.658, 0.5335], ["O", 0.8134, 0.5476, 0.8889], ["O", 0.0044, 0.7931, 0.9554], ["O", 0.1478, 0.4996, 0.8207], ["O", 0.7744, 0.6759, 0.7291], ["O", 0.1515, 0.6281, 0.6627], ["O", 0.5237, 0.3557, 0.7105], ["O", 0.8857, 0.4, 0.9811], ["O", 0.9417, 0.487, 0.5067], ["O", 0.2441, 0.3498, 0.8736], ["O", 0.6145, 0.1184, 0.4667], ["Zr", 0.4158, 0.3779, 0.9106], ["O", 0.6783, 0.7751, 0.5089], ["Zr", 0.935, 0.6404, 0.9208], ["O", 0.4747, 0.9502, 0.4923], ["O", 0.0209, 0.8978, 0.7952], ["O", 0.4548, 0.9572, 0.7957]]}, "definitions": "The barrier for holes is the channel's valence edge less the insulator's, and that for electrons is the insulator's conduction edge less the channel's. By our own rule, the glass's valence edge passes over one filled level for every 20 anions, which in oxides usually puts it 0.2 to 0.7 eV under the highest, and with nitrogen can put it further. Its conduction edge passes over up to as many empty levels that are spread over fewer than ten atoms.", "run_times": ["r²SCAN and HSE06 on the channel's crystal in our DFT code (8 atoms): 44 s on 16 vCPUs (Intel Xeon).", "melt, quench and vibrations of the glass with PET-MAD, 6 runs (107 atoms): 3,050 to 3,135 s each on 4 vCPUs (AMD EPYC).", "r²SCAN relaxation of the glass in our DFT code, 6 runs (107 atoms): 244 to 1,217 s each on 16 vCPUs (AMD EPYC, Intel Xeon).", "levels of the glass in our DFT code, once with HSE06 and twice with dielectric-dependent PBE0, 6 runs (107 atoms): 232 to 484 s each on 16 vCPUs (AMD EPYC, Intel Xeon).", "melt and quench of the insulator on the channel with PET-MAD, 10 runs (226 atoms): 833 to 1,445 s each on 16 vCPUs (AMD EPYC).", "r²SCAN relaxation of the stack in our DFT code, 10 runs (226 atoms): 252 to 714 s each on 16 vCPUs (AMD EPYC, Intel Xeon)."]}